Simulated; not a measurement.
{"material": "amorphous SiO₂/largely crystalline HfO₂ with an oxide layer of 50% In and 50% Li, at 3.6×10¹⁴ cations/cm²", "family": "thinner and thicker dipole layers between amorphous silica and largely crystalline hafnia", "design": {"dopant": "Li", "codopant": "In", "share": 50, "cations": 4}, "added_cations_1e14_per_cm2": {"In": 1.81, "Li": 1.81}, "method": "Learned potentials made this structure. NEP89 quenched the two films, and PET-MAD relaxed them, and then, with every mass set to 25 u, melted the middle of the stack at 5000 K, held it at 3200 K for 4.5 ps, cooled it to 1400 K in 9 ps and then to 100 K, and relaxed it. r²SCAN at 500 eV (PAW, Γ point, dipole correction) then relaxed it for up to 12 steps, towards 0.12 eV/Å. Atoms tagged 0 stayed where the potentials put them, and those tagged 2 moved as one body. The undoped stacks' and crystalline oxides' values were calculated beforehand in the DFT code, with the same PAW files. A threshold shift is the vacuum step of a blank, which is the same stack with a layer of HfO₂, less this stack's. The blank's layer has as many cations as this one. What HSE06 adds to the blank is taken from a blank with eight. No cell was tested for whether bonds still join the silica to the hafnia.", "check_against_measurements": "At this dose the method failed its check. With La, Al and Y, mean shifts from the blank were 0.165 V off, where predicting no shift gives 0.166, though the three came out in the measured order. From the stack with no layer, which wasn't the check's zero, they were 0.05 V off. The measured values were interpolated or scaled from other doses, and the other elements and quantities are unchecked at this one. No measured shift was compared for In. No measured shift was compared for Li.", "limits": "There is no silicon channel, gate metal or fixed charge, and the layer was put at the interface by hand. The potentials have no explicit long-range electrostatics. PET-MAD's energies favour large dipoles more than r²SCAN's do, so it probably exaggerates differences between layers. The slab's free faces can set its gap. The melt's height is fixed by an assumed volume for each oxide, which the added thickness mostly repeats.", "note": "This is one small glass. Its step scatters from glass to glass by 0.6 to 1.2 V, depending on the layer, so only the mean of many is a prediction. A state's shares are as the DFT code divides it among the atoms, and another division would give other shares.", "zero_of_the_shifts": "The blank only adds HfO₂ to HfO₂, which should shift nothing, yet its vacuum step lies 0.21 ± 0.05 V from that of the stack with no layer, for an unknown cause. So the zero of these shifts is unsure by about that much, and those from the blank were mostly more negative than the measured ones.", "threshold_shift_of_all_cells_V": {"mean": -0.477, "standard_error": 0.083, "cells": 128, "mean_from_the_stack_with_no_layer": -0.264}, "r2SCAN": {"vacuum_step_hafnia_less_silica_eV": -1.04, "slab_gap_eV": 4.299, "highest_filled_state_shares": {"O": 0.95, "Si": 0.0, "Hf": 0.05, "In": 0.0, "Li": 0.0}, "lowest_empty_state_shares": {"O": 0.58, "Si": 0.05, "Hf": 0.08, "In": 0.27, "Li": 0.02}, "threshold_shift_V": -0.556, "largest_force_left_eV_per_angstrom": 0.105, "dopants": {"In": {"effective_coordination_number": 4.6, "oxygen_bond_angstrom": 2.114, "share_of_its_oxygens_on_Si": 0.67, "share_of_its_oxygens_on_Hf": 0.56}, "Li": {"effective_coordination_number": 2.8, "oxygen_bond_angstrom": 2.06, "share_of_its_oxygens_on_Si": 0.6, "share_of_its_oxygens_on_Hf": 0.4}}, "Si_O_Si_bridges": 43, "oxygens_on_one_Si": 10, "O_O_bonds": 0}, "structure_from_the_learned_potentials": {"cell_angstrom": [10.5, 10.5, 27.0], "elements": "O O Si O O O O O O Si Si O Si Si Si O O O Si O O O Si O O O Si Si O O Si O O O Si O Si O O Si O O O O O Si O Si O Si Si O O Si Si Si O O O O O Si O O O O Si Si O O O O Hf O O Hf Hf O O Hf O O O Hf O O O O O O O O O Hf O O O Hf Hf O O Hf O Hf O O Hf O Hf O Hf O O O Hf O Hf Hf O O O O O Hf Hf O Hf Hf Hf Hf O O O O O O Hf O O O O Hf O O O In O Li In Li O O", "tags": "01111011100000101111101111100001011011100010001001100011011011101101010121122121111122211211222211222111122221212111122222112112111111221122222211111111", "positions_angstrom": [[4.499, 5.243, 7.873], [2.086, 2.914, 9.474], [2.037, 7.734, 14.193], [6.422, 7.606, 12.83], [2.238, 0.089, 11.436], [5.368, 9.921, 7.703], [5.832, 5.094, 12.526], [9.015, 0.187, 10.207], [7.957, 6.103, 11.111], [0.792, 3.009, 8.524], [7.914, 2.068, 6.249], [8.447, 5.785, 8.383], [2.76, 0.124, 5.509], [0.438, 2.083, 5.739], [7.666, 6.618, 9.604], [2.792, 8.955, 5.096], [0.11, 1.729, 11.757], [8.008, 8.231, 9.644], [9.877, 8.945, 13.394], [6.058, 6.358, 9.465], [9.3, 8.733, 11.905], [0.823, 3.657, 5.354], [3.031, 9.216, 10.983], [6.11, 1.137, 9.696], [6.899, 9.781, 11.603], [8.09, 2.466, 11.079], [2.65, 3.888, 10.643], [3.788, 9.513, 7.897], [1.086, 4.467, 7.805], [6.609, 2.054, 5.244], [2.963, 7.455, 5.926], [4.034, 4.612, 10.331], [4.731, 3.863, 5.619], [5.81, 2.307, 12.06], [5.228, 4.964, 9.317], [4.02, 1.155, 5.09], [1.595, 6.522, 11.846], [2.083, 7.866, 11.012], [4.346, 9.053, 11.914], [8.201, 5.135, 6.926], [9.337, 1.757, 5.496], [6.716, 5.608, 6.357], [9.379, 10.416, 13.877], [8.079, 3.522, 6.953], [2.84, 0.066, 7.128], [6.01, 0.874, 8.119], [6.258, 3.719, 9.619], [5.057, 2.26, 5.777], [9.622, 5.495, 6.155], [9.429, 1.714, 10.57], [6.488, 2.426, 10.619], [3.342, 8.028, 7.404], [1.396, 0.926, 5.049], [5.08, 5.308, 6.344], [1.77, 1.464, 12.114], [7.039, 6.16, 12.478], [7.493, 1.018, 7.44], [2.7, 2.78, 11.844], [2.6, 6.557, 13.179], [1.676, 6.366, 5.943], [1.698, 5.137, 11.004], [5.814, 9.095, 12.647], [9.984, 2.674, 9.401], [4.261, 6.503, 5.546], [3.481, 9.532, 9.476], [8.008, 5.549, 13.631], [0.707, 5.04, 6.293], [8.266, 9.352, 10.825], [0.707, 1.94, 7.321], [4.131, 5.18, 16.106], [5.08, 1.998, 7.39], [5.683, 9.797, 14.097], [9.097, 4.678, 20.412], [5.658, 10.28, 18.18], [7.294, 2.474, 16.419], [3.846, 2.091, 21.518], [7.346, 2.092, 21.52], [3.205, 8.595, 14.83], [5.595, 6.04, 21.893], [2.306, 8.923, 16.676], [4.274, 8.0, 17.134], [5.639, 5.296, 18.248], [8.977, 10.133, 18.242], [8.912, 8.986, 16.471], [0.342, 8.814, 20.136], [9.098, 3.236, 21.942], [3.845, 8.814, 20.133], [1.975, 2.134, 17.733], [10.377, 4.937, 16.0], [3.85, 6.092, 19.934], [0.383, 9.801, 16.442], [9.145, 4.891, 18.274], [7.34, 8.812, 20.135], [9.09, 9.926, 20.419], [7.344, 6.094, 19.934], [9.091, 0.792, 21.892], [2.095, 4.922, 18.273], [0.474, 6.012, 17.691], [5.593, 9.93, 20.422], [7.35, 3.564, 20.126], [2.095, 3.233, 21.936], [0.364, 0.967, 17.793], [5.321, 3.21, 14.635], [5.657, 3.869, 16.471], [9.358, 7.348, 17.557], [0.346, 6.094, 19.933], [5.598, 4.68, 20.411], [5.594, 0.795, 21.899], [0.342, 7.337, 21.522], [1.941, 7.403, 17.928], [3.844, 7.338, 21.522], [3.798, 0.032, 16.315], [9.09, 8.482, 21.947], [5.213, 2.455, 17.809], [9.012, 3.484, 16.607], [0.998, 8.791, 13.442], [7.517, 6.282, 17.802], [0.344, 2.09, 21.516], [2.094, 6.038, 21.889], [3.848, 3.562, 20.124], [2.094, 0.791, 21.889], [0.342, 0.843, 19.933], [6.994, 7.887, 16.715], [7.331, 1.048, 17.838], [7.34, 7.338, 21.523], [10.377, 1.982, 16.032], [10.196, 1.637, 14.136], [2.094, 9.925, 20.417], [5.51, 9.34, 16.166], [3.722, 6.166, 17.776], [1.211, 7.149, 15.474], [9.149, 2.173, 18.162], [2.125, 10.157, 18.34], [0.132, 6.458, 12.49], [3.852, 0.843, 19.935], [2.094, 8.481, 21.945], [3.67, 1.204, 17.917], [8.851, 3.087, 14.209], [7.341, 0.844, 19.936], [0.346, 3.563, 20.122], [5.591, 8.485, 21.951], [2.098, 4.677, 20.411], [9.094, 6.04, 21.891], [5.596, 3.238, 21.937], [7.428, 4.972, 16.315], [6.976, 3.522, 13.414], [7.387, 10.327, 16.2], [4.356, 5.042, 13.951], [9.883, 6.001, 14.326], [4.917, 1.564, 13.642], [1.638, 1.424, 13.708], [9.206, 8.032, 14.584]]}, "structure_after_r2SCAN": {"cell_angstrom": [10.5, 10.5, 27.0], "elements": "O O Si O O O O O O Si Si O Si Si Si O O O Si O O O Si O O O Si Si O O Si O O O Si O Si O O Si O O O O O Si O Si O Si Si O O Si Si Si O O O O O Si O O O O Si Si O O O O Hf O O Hf Hf O O Hf O O O Hf O O O O O O O O O Hf O O O Hf Hf O O Hf O Hf O O Hf O Hf O Hf O O O Hf O Hf Hf O O O O O Hf Hf O Hf Hf Hf Hf O O O O O O Hf O O O O Hf O O O In O Li In Li O O", "tags": "01111011100000101111101111100001011011100010001001100011011011101101010121122121111122211211222211222111122221212111122222112112111111221122222211111111", "positions_angstrom": [[4.499, 5.243, 7.873], [2.102, 2.913, 9.45], [2.057, 7.713, 14.185], [6.438, 7.606, 12.792], [2.247, 0.088, 11.419], [5.368, 9.921, 7.703], [5.844, 5.088, 12.523], [9.038, 0.18, 10.202], [7.964, 6.072, 11.103], [0.792, 3.009, 8.524], [7.914, 2.068, 6.249], [8.447, 5.785, 8.383], [2.76, 0.124, 5.509], [0.438, 2.083, 5.739], [7.673, 6.613, 9.609], [2.792, 8.955, 5.096], [0.131, 1.726, 11.743], [8.019, 8.224, 9.659], [9.904, 8.944, 13.394], [6.063, 6.361, 9.461], [9.322, 8.727, 11.907], [0.823, 3.657, 5.354], [3.046, 9.215, 10.981], [6.102, 1.144, 9.692], [6.923, 9.795, 11.597], [8.102, 2.456, 11.061], [2.661, 3.884, 10.627], [3.788, 9.513, 7.897], [1.086, 4.467, 7.805], [6.609, 2.054, 5.244], [2.963, 7.455, 5.926], [4.05, 4.604, 10.327], [4.731, 3.863, 5.619], [5.831, 2.315, 12.059], [5.239, 4.963, 9.316], [4.02, 1.155, 5.09], [1.611, 6.513, 11.831], [2.11, 7.861, 11.005], [4.369, 9.062, 11.899], [8.201, 5.135, 6.926], [9.337, 1.757, 5.496], [6.716, 5.608, 6.357], [9.43, 10.427, 13.864], [8.079, 3.522, 6.953], [2.84, 0.066, 7.128], [6.01, 0.874, 8.119], [6.278, 3.724, 9.609], [5.057, 2.26, 5.777], [9.622, 5.495, 6.155], [9.444, 1.708, 10.568], [6.499, 2.43, 10.614], [3.342, 8.028, 7.404], [1.396, 0.926, 5.049], [5.08, 5.308, 6.344], [1.786, 1.46, 12.102], [7.047, 6.154, 12.471], [7.493, 1.018, 7.44], [2.705, 2.782, 11.828], [2.613, 6.543, 13.162], [1.676, 6.366, 5.943], [1.711, 5.139, 10.967], [5.836, 9.094, 12.627], [9.989, 2.672, 9.397], [4.261, 6.503, 5.546], [3.482, 9.533, 9.469], [8.016, 5.572, 13.633], [0.707, 5.04, 6.293], [8.289, 9.349, 10.829], [0.707, 1.94, 7.321], [4.185, 5.16, 16.099], [5.08, 1.998, 7.39], [5.722, 9.786, 14.082], [9.142, 4.671, 20.404], [5.698, 10.256, 18.176], [7.359, 2.466, 16.408], [3.891, 2.084, 21.51], [7.391, 2.085, 21.512], [3.23, 8.578, 14.809], [5.64, 6.033, 21.885], [2.348, 8.907, 16.662], [4.312, 7.97, 17.111], [5.688, 5.27, 18.24], [9.016, 10.118, 18.236], [8.948, 8.973, 16.482], [0.387, 8.807, 20.128], [9.144, 3.228, 21.934], [3.89, 8.806, 20.125], [2.033, 2.112, 17.73], [10.421, 4.92, 15.987], [3.895, 6.085, 19.926], [0.422, 9.794, 16.439], [9.192, 4.877, 18.269], [7.385, 8.805, 20.127], [9.135, 9.919, 20.411], [7.389, 6.086, 19.926], [9.136, 0.785, 21.884], [2.136, 4.917, 18.259], [0.527, 6.01, 17.671], [5.638, 9.923, 20.414], [7.395, 3.556, 20.118], [2.14, 3.226, 21.928], [0.422, 0.957, 17.787], [5.386, 3.188, 14.638], [5.719, 3.858, 16.474], [9.402, 7.328, 17.546], [0.391, 6.087, 19.925], [5.643, 4.673, 20.403], [5.64, 0.788, 21.89], [0.388, 7.33, 21.514], [1.99, 7.396, 17.918], [3.889, 7.331, 21.514], [3.852, 0.008, 16.303], [9.135, 8.474, 21.939], [5.28, 2.422, 17.8], [9.067, 3.475, 16.62], [1.02, 8.77, 13.434], [7.572, 6.266, 17.798], [0.389, 2.083, 21.508], [2.139, 6.031, 21.881], [3.893, 3.555, 20.116], [2.139, 0.784, 21.881], [0.387, 0.836, 19.925], [7.039, 7.876, 16.734], [7.369, 1.035, 17.826], [7.386, 7.33, 21.515], [10.428, 1.973, 16.03], [10.243, 1.647, 14.141], [2.139, 9.918, 20.409], [5.549, 9.31, 16.166], [3.767, 6.144, 17.768], [1.237, 7.127, 15.469], [9.198, 2.154, 18.162], [2.181, 10.14, 18.327], [0.147, 6.429, 12.47], [3.897, 0.836, 19.927], [2.139, 8.474, 21.937], [3.726, 1.176, 17.909], [8.928, 3.118, 14.168], [7.386, 0.836, 19.928], [0.391, 3.556, 20.114], [5.636, 8.477, 21.943], [2.143, 4.67, 20.403], [9.139, 6.033, 21.883], [5.642, 3.23, 21.929], [7.479, 4.966, 16.308], [7.024, 3.531, 13.403], [7.429, 10.319, 16.193], [4.378, 4.977, 13.966], [9.898, 5.987, 14.316], [4.969, 1.556, 13.646], [1.675, 1.422, 13.697], [9.236, 8.034, 14.583]]}, "run_times": ["melt and quench of 2 cells with the learned potential PET-MAD, 64 runs (152 atoms): 3,425 to 6,943 s each on 4 vCPUs (AMD EPYC, Intel Xeon).", "r²SCAN relaxation, 128 runs (152 atoms): 103 to 882 s each on 16 vCPUs (AMD EPYC, Intel Xeon).", "HSE06 single point, 4 runs (152 atoms): 341 to 690 s each on 16 vCPUs (AMD EPYC, Intel Xeon)."]}